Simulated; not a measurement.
{"material": "amorphous Si₆₄Al₃₆ oxynitride with 52% N", "family": "silicate glasses and oxynitrides", "design": {"base": "Si", "second": "Al", "second_percent": 36, "third": null, "third_percent": 0, "fourth": null, "fourth_percent": 0, "nitrogen": 52}, "nominal_atomic_percent": {"Al": 14.73, "N": 30.73, "O": 28.36, "Si": 26.18}, "method": "One cell of this glass, which learned potentials quenched from the melt and DFT then relaxed. One cell's values scatter about the glass's. Springs kept the hot anions from pairing. So fast a quench leaves more disorder than a real glass has, and the composition may really crystallise or unmix. VASP then calculated the cells in r²SCAN+rVV10 at one k-point, without spin. A cell counts as relaxed if no force is over 0.15 eV/Å. A learned potential proposes how the ions follow a strain or a field, and directions in which it slides are pinned. That can leave one cell's modulus a fifth too high. The moduli are Voigt's averages, an upper bound. Neighbours are counted within 1.32 times the cation's usual distance to its three nearest anions, and their means are over the cations. The mean bond length averages each kind of bond's median. The formation energy is from the elements' crystals and molecules, whose runs had their own cutoff and k-meshes, with no correction. The electrons' responses are plain r²SCAN's. The spectrum is of independent electrons on a finer mesh, with the empty bands raised by HSE06's shift. Tauc's line is fitted where α is 30,000 to 200,000 per cm, and no gap is given where it ends well below the cells' lowest transitions. The index is at 633 nm, from ε∞ in a finite field, with that spectrum's dispersion.", "check_against_measurements": {"summary": "Against measurements on dense films and bulk glasses of oxides and oxynitrides, this method's mean error, and its root-mean-square error in a change, were: density 1% low and 5% (45 cases); Young's modulus 18% low and 21% (29 cases); index 1% high and 3% (34 cases); dielectric constant κ 3% low and 37% (76 cases); Tauc gap 13% low and 23% (31 cases, and 1 with no value). Over amorphous materials of all sorts, they were 1% high and 2% for 50 bond lengths, and 1% high and 13% for 53 coordination numbers. No formation energy or thermal conductivity was compared.", "properties": {"density": {"bar": "met", "least_change_taken_as_resolved": "12%"}, "Young's modulus": {"bar": "missed, with an error in a change of 21% (23% among films), against a bar of 11% and 64% for predicting no change", "least_change_taken_as_resolved": "26%"}, "refractive index": {"bar": "missed, with an error in a change of 4.1% among films, against a bar of 3.5% and 19% for predicting no change", "least_change_taken_as_resolved": "7%"}, "dielectric constant κ": {"bar": "missed, with an error in a change of 37% (45% among films), against a bar of 15% and 90% for predicting no change", "least_change_taken_as_resolved": "45%"}, "Tauc gap": {"bar": "missed, with an error in a change of 23%, against a bar of 9% and 39% for predicting no change", "least_change_taken_as_resolved": "26%"}, "mean bond length": {"bar": "missed, with an error in a change of 2.7% among films, against a bar of 2% and 22% for predicting no change", "least_change_taken_as_resolved": "4%"}, "mean coordination number": {"bar": "missed, with an error in a change of 13% (15% among films), against a bar of 10% and 69% for predicting no change", "least_change_taken_as_resolved": "17%"}}}, "atoms_in_the_cell": {"Al": 15, "N": 31, "O": 28, "Si": 26}, "density_g_per_cm3": 2.969, "youngs_modulus_gpa": 177.639, "mean_coordination": 4.073, "mean_bond_length_angstrom": 1.753, "formation_energy_ev_per_atom": -1.97, "static_dielectric_constant": 8.012, "refractive_index": 1.843, "tauc_gap_ev": 5.014, "bulk_modulus_gpa": 130.735, "shear_modulus_gpa": 69.742, "electronic_dielectric_constant": 3.322, "hse06_gap_between_levels_at_gamma_ev": 4.048, "failures": [], "structure_from_the_learned_potential": {"cubic_cell_side_angstrom": 10.423, "positions_angstrom": {"Al": [[1.42, 2.101, 8.003], [4.077, 1.833, 1.271], [7.158, 2.312, 0.279], [6.504, 3.101, 6.165], [0.836, 7.977, 4.29], [2.291, 5.696, 6.093], [1.438, 5.797, 2.019], [1.078, 1.842, 0.796], [0.317, 6.371, 9.71], [3.662, 3.078, 6.738], [3.861, 7.696, 6.371], [9.219, 4.18, 0.103], [4.33, 6.292, 0.713], [6.008, 7.878, 9.843], [6.871, 6.894, 7.204]], "N": [[9.428, 3.054, 4.034], [0.074, 0.66, 5.324], [9.402, 10.399, 7.891], [4.263, 9.434, 6.701], [0.16, 2.891, 6.918], [3.925, 10.284, 9.224], [4.074, 2.88, 2.946], [1.976, 3.863, 8.384], [0.378, 7.259, 0.934], [6.131, 6.555, 0.893], [3.535, 6.224, 7.361], [4.072, 4.951, 9.918], [3.66, 10.353, 1.575], [4.742, 8.332, 3.552], [8.86, 5.543, 1.375], [5.492, 1.748, 0.132], [6.836, 2.175, 4.22], [1.522, 4.23, 3.03], [6.337, 0.619, 7.933], [0.398, 9.222, 2.839], [2.614, 7.126, 4.832], [8.372, 1.623, 9.513], [8.068, 2.126, 6.497], [3.007, 1.588, 7.385], [9.774, 10.017, 0.658], [9.89, 4.866, 9.054], [0.898, 1.489, 2.574], [0.026, 8.365, 5.883], [6.789, 9.557, 5.37], [0.563, 5.661, 6.59], [5.262, 0.459, 3.625]], "O": [[1.862, 9.202, 0.067], [7.104, 6.95, 3.978], [8.144, 0.043, 3.189], [4.169, 7.913, 10.375], [3.131, 6.52, 2.131], [4.83, 5.651, 3.828], [8.489, 6.715, 6.836], [2.638, 2.7, 0.428], [5.617, 7.257, 5.884], [1.619, 9.856, 7.466], [8.492, 8.15, 2.195], [2.586, 10.047, 4.079], [6.291, 9.551, 10.299], [4.9, 2.429, 5.589], [5.089, 3.93, 7.502], [10.32, 3.205, 1.148], [7.35, 4.092, 0.099], [6.774, 4.705, 5.472], [2.158, 2.079, 4.658], [7.008, 4.521, 2.867], [0.15, 6.565, 3.312], [6.012, 6.186, 8.573], [3.021, 4.209, 5.381], [6.523, 8.455, 7.977], [0.696, 1.311, 9.563], [0.054, 7.55, 8.48], [1.609, 5.233, 0.293], [7.976, 2.332, 1.815]], "Si": [[0.271, 3.075, 2.825], [3.463, 9.423, 0.157], [6.892, 0.388, 4.157], [6.414, 5.481, 4.137], [0.154, 9.893, 6.646], [6.148, 8.146, 4.578], [5.105, 2.086, 3.998], [7.201, 5.344, 1.187], [5.556, 0.391, 9.537], [9.524, 6.91, 2.04], [9.19, 9.637, 2.297], [0.379, 4.384, 7.709], [0.681, 8.937, 1.101], [4.617, 5.32, 8.32], [7.914, 3.003, 3.239], [9.65, 2.224, 5.696], [8.02, 1.126, 7.872], [3.986, 9.87, 3.178], [10.072, 7.065, 6.965], [9.638, 0.461, 9.574], [1.345, 0.755, 4.06], [2.593, 4.153, 9.921], [3.187, 10.4, 7.638], [3.794, 6.898, 3.62], [2.714, 3.416, 3.913], [5.944, 9.67, 6.976]]}}, "structure_relaxed_by_dft": {"cubic_cell_side_angstrom": 10.41, "positions_angstrom": {"Al": [[1.417, 2.088, 7.999], [4.072, 1.827, 1.271], [7.145, 2.318, 0.279], [6.492, 3.102, 6.172], [0.835, 7.954, 4.289], [2.292, 5.681, 6.09], [1.439, 5.792, 2.015], [1.077, 1.857, 0.792], [0.326, 6.347, 9.71], [3.66, 3.079, 6.74], [3.853, 7.688, 6.363], [9.193, 4.164, 0.105], [4.318, 6.296, 0.712], [6.007, 7.866, 9.834], [6.857, 6.889, 7.194]], "N": [[9.419, 3.059, 4.035], [0.068, 0.656, 5.312], [9.387, 10.392, 7.882], [4.255, 9.426, 6.678], [0.162, 2.879, 6.915], [3.919, 10.27, 9.203], [4.075, 2.876, 2.934], [1.986, 3.855, 8.365], [0.377, 7.238, 0.939], [6.115, 6.562, 0.905], [3.541, 6.212, 7.351], [4.08, 4.939, 9.915], [3.662, 10.335, 1.566], [4.745, 8.32, 3.544], [8.833, 5.533, 1.378], [5.482, 1.75, 0.129], [6.833, 2.175, 4.21], [1.53, 4.227, 3.021], [6.322, 0.63, 7.92], [0.399, 9.205, 2.834], [2.613, 7.119, 4.835], [8.365, 1.634, 9.499], [8.055, 2.122, 6.484], [2.995, 1.581, 7.359], [9.75, 9.992, 0.652], [9.877, 4.854, 9.045], [0.881, 1.481, 2.557], [0.023, 8.349, 5.878], [6.79, 9.55, 5.362], [0.564, 5.647, 6.583], [5.255, 0.462, 3.621]], "O": [[1.855, 9.181, 0.067], [7.108, 6.933, 3.979], [8.13, 0.047, 3.176], [4.157, 7.902, 10.346], [3.124, 6.527, 2.132], [4.822, 5.639, 3.822], [8.479, 6.705, 6.842], [2.641, 2.697, 0.423], [5.613, 7.254, 5.881], [1.609, 9.841, 7.458], [8.474, 8.134, 2.194], [2.582, 10.03, 4.061], [6.291, 9.54, 10.294], [4.895, 2.435, 5.585], [5.097, 3.917, 7.504], [10.316, 3.219, 1.146], [7.322, 4.096, 0.09], [6.764, 4.703, 5.479], [2.141, 2.073, 4.629], [6.984, 4.509, 2.865], [0.151, 6.549, 3.311], [6.008, 6.191, 8.573], [3.016, 4.195, 5.382], [6.515, 8.452, 7.965], [0.698, 1.305, 9.554], [0.069, 7.529, 8.479], [1.613, 5.231, 0.287], [7.975, 2.348, 1.804]], "Si": [[0.276, 3.074, 2.825], [3.454, 9.412, 0.146], [6.884, 0.394, 4.152], [6.407, 5.47, 4.139], [0.147, 9.876, 6.634], [6.15, 8.136, 4.568], [5.104, 2.09, 3.994], [7.178, 5.345, 1.184], [5.549, 0.392, 9.527], [9.504, 6.892, 2.045], [9.177, 9.621, 2.293], [0.376, 4.372, 7.702], [0.671, 8.914, 1.096], [4.619, 5.313, 8.318], [7.909, 3.006, 3.236], [9.637, 2.217, 5.691], [8.004, 1.131, 7.862], [3.985, 9.858, 3.171], [10.062, 7.051, 6.958], [9.62, 0.459, 9.56], [1.328, 0.741, 4.04], [2.601, 4.148, 9.906], [3.18, 10.385, 7.619], [3.789, 6.892, 3.622], [2.716, 3.41, 3.903], [5.935, 9.664, 6.963]]}}, "run_times": ["melt and quench on the learned potential PET-MAD-S 1.6 (with VASP's single points, to correct its pressure), 6 runs (98 to 103 atoms): 5,689 to 6,276 s each on 4 vCPUs (AMD EPYC).", "r²SCAN+rVV10 relaxation in VASP, 6 runs (98 to 103 atoms): 192 to 461 s each on 16 vCPUs (AMD EPYC, Intel Xeon).", "r²SCAN response to a field in VASP, 4 runs (98 to 100 atoms): 426 to 1,004 s each on 16 vCPUs (AMD EPYC, Intel Xeon).", "r²SCAN+rVV10 force constants in VASP, 4 runs (98 to 100 atoms): 386 to 587 s each on 16 vCPUs (AMD EPYC).", "r²SCAN+rVV10 elastic constants in VASP, 6 runs (98 to 103 atoms): 488 to 896 s each on 16 vCPUs (AMD EPYC, Intel Xeon).", "HSE06 levels in VASP, 4 runs (98 to 100 atoms): 86 to 127 s each on 16 vCPUs (AMD EPYC, Intel Xeon).", "r²SCAN optical spectrum in VASP, 4 runs (98 to 100 atoms): 301 to 532 s each on 16 vCPUs (AMD EPYC, Intel Xeon)."]}